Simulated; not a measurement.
{"formula": "Cs3Ca4F12", "space_group": "Im-3m", "property": "relaxed structure and formation energy", "method": {"name": "r²SCAN", "program": "dft", "known_error": "On oxides and halides in our tests, it missed measured formation enthalpies by 0.07 eV per atom and volumes by 1% on average. Its competing phases and elements may have used any of our builds. Put on one zero, their energies agreed within 0.13 meV per atom in nine of ten, but about one magnetic run in fifty ended in another state."}, "notes": ["A learned potential took the relaxation's first steps, and DFT finished it. No distortion of lower symmetry was looked for, except any that an order of spins or orbitals brings, so the crystal may be unstable against one.", "The hull is built from a list of measured and predicted phases of these elements, in the same method. Most of those were relaxed by a learned potential and then loosely by DFT, which in a few left the potential's cell as it was.", "The states at the Fermi level are averaged over about 0.1 eV.", "The formation energy is relative to bcc Cs, fcc Ca and F₂ molecules.", "Our list of phases has no other structure of this formula, so none was compared.", "r²SCAN can give a metal moments that are too large, or that the real one lacks, and can choose the wrong order."], "caution": "Some of these results are doubtful; see the notes after them.", "values": {"formation_energy_eV_per_atom": -3.553, "energy_above_hull_meV_per_atom": 80, "cohesive_energy_eV_per_atom": 4.65, "band_gap_eV": 0.0, "states_at_fermi_level_per_eV_per_atom": 0.87, "unenhanced_sommerfeld_coefficient_mJ_per_K2_per_mol_of_atoms": 2.06, "density_g_per_cm3": 3.54, "volume_Å3_per_atom": 19.42, "magnetic_order": "ferromagnetic", "kind_of_order_is_decided_in_this_method": false, "net_moment_μB_per_formula_unit": 1.0, "dimensions_of_bonding": 3, "is_polar": false, "nearest_neighbours_Å": {"Ca–F": 2.26, "Cs–F": 3.09}, "neighbours": {"Cs": "12 F (4 at 3.09 and 8 at 3.20 Å) [CsF₁₂ cuboctahedron]", "Ca": "6 F at 2.26 Å [CaF₆ octahedron, angles 86 to 94°]", "F": "2 Ca at 2.26 Å (175° apart) and 3 Cs (1 at 3.09 and 2 at 3.20 Å)"}, "shortest_distances_of_other_pairs_Å": {"Cs–Ca": 3.91}, "lowest_mixture_of_other_formulas": [{"formula": "CsCaF3", "space_group": "Pm-3m", "share_of_atoms": 0.526, "formation_energy_eV_per_atom": -3.74, "structure_is_from": "the Materials Project"}, {"formula": "CaF2", "space_group": "Fm-3m", "share_of_atoms": 0.316, "formation_energy_eV_per_atom": -4.245, "structure_is_from": "the Materials Project"}, {"formula": "CsF2", "space_group": "I4/mmm", "share_of_atoms": 0.158, "formation_energy_eV_per_atom": -2.049, "structure_is_from": "Alexandria"}], "energy_above_that_mixture_meV_per_atom": 80}, "structure": {"cell": {"a": 9.037}, "sites": [["Cs", "6b", 0, 0.5, 0.5], ["Ca", "8c", 0.25, 0.25, 0.25], ["F", "24h", 0, 0.258, 0.258]], "relaxed_in": "r²SCAN", "before_relaxation": {"source": "a calculated one from the Alexandria database", "space_group": "Im-3m", "cell": {"a": 9.153}, "sites": [["Cs", "6b", 0, 0.5, 0.5], ["Ca", "8c", 0.25, 0.25, 0.25], ["F", "24h", 0, 0.2579, 0.2579]]}}, "notes_on_the_results": {"notes": ["Through its 6 F, Ca shares corners with 6 Ca (Ca–F–Ca 175°). That count leaves out Cs.", "The relaxed crystal is itself among the listed phases, one from Alexandria.", "The magnetic order is undecided, since a rougher run with opposed spins, which are slight within the atomic spheres, ended near or below parallel spins and wasn't followed up.", "The crystal's carriers and moments are those of holes in its anions' p bands. A functional without exact exchange spreads such holes too far, and so can a hybrid on the same symmetric structure. A real crystal would probably trap them, on single anions or in bonds between two, and not be a magnetic metal."]}, "run_times": {"relaxation_and_ground_state": ["The learned potential PET-MAD, first guess at the structure, which DFT may not use (19 atoms): 14 s on 4 vCPUs (Intel Xeon).", "r²SCAN single point, 7 runs (19 atoms): from 7 s (4×4×4 k-mesh, light settings) to 40 s (4×4×4 k-mesh, spin-polarised, light settings) on 4 vCPUs (Intel Xeon), summing to 2.7 min.", "r²SCAN single point, 5 runs (spin-polarised): from 12 s (38 atoms, 32 k-points, light settings) to 35 s (19 atoms, 4×4×4 k-mesh, light settings) on 16 vCPUs (Intel Xeon), summing to 1.9 min.", "r²SCAN relaxation (19 atoms, 5×5×5 k-mesh, spin-polarised, 4 steps): 21 s on 16 vCPUs (Intel Xeon).", "r²SCAN single point with band energies, 2 runs (19 atoms, 7×7×7 k-mesh, spin-polarised): 11 s (bands at 9 k-points) and 49 s (bands at 47 k-points) on 16 vCPUs.", "Together these used 63 vCPU-minutes."]}}